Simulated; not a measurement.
{"series": "Reduction of M(VI) with only water's ligands, at a net charge of +2, to M(V), with no proton", "what_changes": "the element M", "about": "These values are gathered from the members' own records, and the series may have further members that aren't given here. A pair of members is compared in the methods that have both. The methods disagree on it if two put it in opposite orders, each by more than any stated margin, and it's otherwise too close to tell if one is within that margin. Signs are counted likewise. A percentage is null where the mean size is within the margin. Agreement between methods doesn't show that they're right.", "quantities": [{"quantity": "standard potential against the hydrogen electrode, in V, with 12 outer waters", "methods_and_checks": ["Single points in def2-TZVPD and SMD water, with any CCSD(T) in a local approximation (DLPNO) and near its basis limit, on B3LYP-D4's structures and vibrations of the lowest forms that a learned potential proposed, at 25 °C. Any CCSD(T) has ωB97M-V's outer waters. All methods share their arrangements, which scatter by about 6 kJ/mol a solute, so small differences between members may be chance. Against 76 potentials that were measured, or follow from measured constants, ωB97M-V's values with 12 outer waters were 0.20 V off on average (34% of their mean size), with a mean error of +0.12. The other methods' average misses were: PBE0-D3(BJ) 0.19, r²SCAN-D4 0.31, CCSD(T) 0.08 (on 12). Between like-charged cases that differ only in the ion or the ligand, the 104 changes were off by 35% of their measured mean size, and 96% of the 83 of 0.2 V or more had the right sign. Within one oxidation state, the 46 changes were off by 14% of their measured mean size, and 100% of the 35 of 0.2 V or more had the right sign. The check of ωB97M-V, whose marks were 0.3 V, 50% and 85%, was passed."], "members": [{"member": "Mo", "note": "[MoO₂(H₂O)₄]²⁺ + e⁻ ⇌ [MoO(OH)₂(H₂O)₃]⁺.", "ωB97M-V": 0.54, "PBE0-D3(BJ)": 0.41, "r²SCAN-D4": 0.1}, {"member": "W", "note": "[WO(OH)₂(H₂O)₃]²⁺ + e⁻ ⇌ [WO(OH)₂(H₂O)₃]⁺.", "ωB97M-V": 0.05, "PBE0-D3(BJ)": -0.05, "r²SCAN-D4": -0.37}], "agreement": {"margin": 0.05, "all methods": {"on_each_member's_sign": {"agree": 1, "disagree": 0, "too_close_to_tell": 1}, "on_each_pair's_order": {"agree": 1, "disagree": 0}}, "PBE0-D3(BJ) against ωB97M-V": {"on_each_member's_sign": {"agree": 1, "disagree": 0, "too_close_to_tell": 1}, "on_each_pair's_order": {"agree": 1, "disagree": 0}, "mean_difference": -0.115, "mean_absolute_difference_as_percent_of_the_mean_size": 39.0, "mean_absolute_difference_in_changes_between_members_as_percent_of_their_mean_size": 6.1}, "r²SCAN-D4 against ωB97M-V": {"on_each_member's_sign": {"agree": 1, "disagree": 0, "too_close_to_tell": 1}, "on_each_pair's_order": {"agree": 1, "disagree": 0}, "mean_difference": -0.43, "mean_absolute_difference_as_percent_of_the_mean_size": 145.8, "mean_absolute_difference_in_changes_between_members_as_percent_of_their_mean_size": 4.1}}}, {"quantity": "standard potential against the hydrogen electrode, in V, with no outer waters", "methods_and_checks": ["Single points in def2-TZVPD and SMD water, with any CCSD(T) in a local approximation (DLPNO) and near its basis limit, on B3LYP-D4's structures and vibrations of the lowest forms that a learned potential proposed, at 25 °C. Each species' form was chosen by ωB97M-V, allowing for outer waters, and so needn't be its lowest without them, or in another method. Against 76 potentials that were measured, or follow from measured constants, ωB97M-V's values with no outer waters were 0.47 V off on average (83% of their mean size), with a mean error of +0.43. The other methods' average misses were: PBE0-D3(BJ) 0.36, r²SCAN-D4 0.27, LC-ωPBE-D3(BJ) 0.44, CCSD(T) 0.29 (on 12). Between like-charged cases that differ only in the ion or the ligand, the 104 changes were off by 29% of their measured mean size, and 99% of the 83 of 0.2 V or more had the right sign. Within one oxidation state, the 46 changes were off by 18% of their measured mean size, and 100% of the 35 of 0.2 V or more had the right sign. The check of ωB97M-V, whose marks were 0.3 V, 50% and 85%, was missed."], "members": [{"member": "Mo", "note": "[MoO₂(H₂O)₄]²⁺ + e⁻ ⇌ [MoO(OH)₂(H₂O)₃]⁺.", "ωB97M-V": 1.19, "PBE0-D3(BJ)": 1.0, "r²SCAN-D4": 0.75, "LC-ωPBE-D3(BJ)": 1.11}, {"member": "W", "note": "[WO(OH)₂(H₂O)₃]²⁺ + e⁻ ⇌ [WO(OH)₂(H₂O)₃]⁺.", "ωB97M-V": 0.64, "PBE0-D3(BJ)": 0.42, "r²SCAN-D4": 0.18, "LC-ωPBE-D3(BJ)": 0.55}], "agreement": {"margin": 0.05, "all methods": {"on_each_member's_sign": {"agree": 2, "disagree": 0}, "on_each_pair's_order": {"agree": 1, "disagree": 0}}, "PBE0-D3(BJ) against ωB97M-V": {"on_each_member's_sign": {"agree": 2, "disagree": 0}, "on_each_pair's_order": {"agree": 1, "disagree": 0}, "mean_difference": -0.205, "mean_absolute_difference_as_percent_of_the_mean_size": 22.4, "mean_absolute_difference_in_changes_between_members_as_percent_of_their_mean_size": 5.5}, "r²SCAN-D4 against ωB97M-V": {"on_each_member's_sign": {"agree": 2, "disagree": 0}, "on_each_pair's_order": {"agree": 1, "disagree": 0}, "mean_difference": -0.45, "mean_absolute_difference_as_percent_of_the_mean_size": 49.2, "mean_absolute_difference_in_changes_between_members_as_percent_of_their_mean_size": 3.6}, "LC-ωPBE-D3(BJ) against ωB97M-V": {"on_each_member's_sign": {"agree": 2, "disagree": 0}, "on_each_pair's_order": {"agree": 1, "disagree": 0}, "mean_difference": -0.085, "mean_absolute_difference_as_percent_of_the_mean_size": 9.3, "mean_absolute_difference_in_changes_between_members_as_percent_of_their_mean_size": 1.8}}}]}